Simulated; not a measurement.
{"what": "The passage of one Cu atom through graphene with a trivacancy.", "series": ["Metals through graphene with a trivacancy (the metal changes)", "Cu through openings in graphene (the opening changes)"], "method": "Plane-wave PAW DFT in our DFT code, with a smooth cutoff about 450 eV, Gaussian smearing of 0.05 eV, a dipole correction and a search for lower electronic states at each minimum and top. Structures, and every value that names no other method, are from r²SCAN+rVV10 on a shifted 2×2 k-mesh, at its own lattice constant. The values of HSE06+rVV10, rev-vdW-DF2, RPBE are single points at those structures, and not their own minima or saddles. HSE06's rVV10 has our DFT code's own fitted damping. RPBE has no dispersion. Each value under energies includes the change that r²SCAN+rVV10 gave on a shifted 4×4 k-mesh. The periodic cell is neutral, with one guest, and the sheet free-standing, with no substrate, metal film or field. Energies are static, with no zero-point or thermal terms, and with collinear spin and no spin–orbit coupling.", "search": "The learned potential PET-MAD-S 1.6 proposed the structures: it dropped the atom on up to ten spots of each face (or of one, where they're alike) and put it at 16 random places in the sheet, all within 2.9 Å of the defect's middle. The minima and tops given here were then relaxed in r²SCAN+rVV10, with every atom free and the cell fixed, the tops by a climbing elastic band. The atom was also dropped into the widest channel in r²SCAN+rVV10 itself. The path is the lowest over all those hops, which may be joined through copies by symmetry. Hops that looked far lower than the highest weren't climbed. No path was tried on which the atom stays behind in place of one of the sheet's, so a lower route may exist.", "lab_check": "The barriers are unchecked, as we found no measured one for a metal's passage through a known opening. Against related measurements, mostly on supported sheets or bulk crystals, r²SCAN+rVV10 missed two of our marks. Taking a top under the free atom's energy plus 0.3 eV as passable, it gave 4 of 5 reported outcomes (3 of them inferred with DFT's help), but not the only one that was blocked, Au at bilayer silica. For K on graphene it gave a binding 46% (0.46 eV) stronger, and a height just over 7% lower, than those on graphite, against marks of 25% and 7%. It met our marks on 6 bond lengths in graphene's holes (1.2% off on average; 4 are EXAFS fits of N-doped carbon powders) and on adatoms' sites and magnetism (5 of 6 right, but not Co's site).", "known_errors": "The search can miss a lower path or minimum. A second one, with other random starts and twice the effort, moved 5 of 58 random cases' barriers by over 0.1 eV: one down by 0.4 eV (53%), and four up by 8 to 14%. Another learned potential led DFT to a barrier over 0.1 eV lower in 2 of 27 (by 4 to 5%), and to such a deeper minimum in 1 of 28 (by 7% of its binding). Cells about twice as large moved 10 barriers by 0.05 eV on average (1.5% of their mean, but 45% of the smallest), and their binding energies by up to 7%, though the cases that depend most on the k-mesh weren't among them. In 4 cases VASP, on the same structures, differed by up to 0.02 eV in the barrier (at most 8%) and up to 0.13 eV in the binding energy (29% of that one).", "definitions": "A minimum counts if the guest has pulled none of the sheet's atoms from its place and lies within 3.7 Å of the defect's axis, or else only where no other was found. A landing is the lowest such one that an atom dropped from that side relaxed into, which can lie within the sheet, or at which the proposed paths stopped at over 0.5 Å from the middle on that side, if the way from there has the same top. A barrier is the path's top over that landing, so it leaves out the energy to get away again afterwards. The binding energy is the free atom's and the empty sheet's, less that of the deepest minimum that counts, which needn't lie on the path. A height is over the sheet's middle plane, as that lies about the atom. The solid metal is fcc Cu.", "empty_sheet": {"cell": "C69", "unstrained_lattice_constant_A": 2.455, "faces_are_alike": true, "widest_straight_channel_radius_to_the_nuclei_A": 1.91, "buckling_A": 0.0, "cell_moment_muB": {"r²SCAN+rVV10": 1.0, "HSE06+rVV10": 1.0, "rev-vdW-DF2": 1.0, "RPBE": 1.0}, "about_the_moments": "On the finer k-mesh r²SCAN+rVV10 gives the cell 0.5 μB, so these moments, and the splitting of any levels, come partly from the coarser one.", "work_function_of_the_upper_face_eV": 4.8, "about": "This is the lowest form that was found from starts near the plain cut. One whose atoms have hopped to other sites could be lower.", "largest_move_as_the_opening_relaxed_A": 0.47}, "free_atom_moment_muB": {"r²SCAN+rVV10": 1.0, "HSE06+rVV10": 1.0, "rev-vdW-DF2": 1.0, "RPBE": 1.0}, "outcome": "From above the atom relaxes as far as it does from below, so no barrier was found on the way in. What holds it back is the depth of its minimum. In r²SCAN+rVV10 the opening holds the atom 5.0 eV more tightly than the perfect sheet does, so getting away costs more than passing.", "energies": {"barrier_from_above_eV": {"r²SCAN+rVV10": 0.0}, "binding_energy_eV": {"r²SCAN+rVV10": 5.65, "HSE06+rVV10": 5.08, "rev-vdW-DF2": 4.91, "RPBE": 4.04}, "deepest_minimum_over_the_solid_metal_eV": {"r²SCAN+rVV10": -1.51}, "deepest_minimum_over_an_adatom_on_the_perfect_sheet_eV": {"r²SCAN+rVV10": -5.02, "HSE06+rVV10": -4.83, "rev-vdW-DF2": -4.53, "RPBE": -4.15}}, "agreement": {"binding_energy": "The 4 functionals span 1.61 eV (28% of r²SCAN+rVV10's value), and agree on the sign."}, "landing_from_above": {"height_A": -0.0, "nearest_neighbours_A": {"C": [1.82, 1.89, 1.9]}, "guest_hirshfeld_moment_muB": 0.04, "guest_bader_charge_e": 0.74, "sheet_bonds_opened": ["C–C from 1.84 to 2.54 Å"], "largest_move_of_a_sheet_atom_A": 0.39, "cell_moment_muB": {"r²SCAN+rVV10": 1.0, "HSE06+rVV10": 1.0, "rev-vdW-DF2": 0.72, "RPBE": 0.94}, "work_function_of_the_upper_face_eV": 4.47}, "structures": {"about": "Cartesian positions in Å, from r²SCAN+rVV10, of the guest and of 24 of the sheet's atoms about its way.", "cell": [[14.728, 0.0, 0.0], [-7.364, 12.755, 0.0], [0.0, 0.0, 14.0]], "empty": ["C -1.23 2.19 0.00", "C 0.00 1.60 0.00", "C -1.24 3.63 0.00", "C 1.39 -1.63 0.00", "C 2.46 -2.60 0.00", "C 2.37 -0.11 0.00", "C 3.69 -0.62 0.00", "C 1.23 2.19 0.00", "C 2.40 1.37 0.00", "C 0.00 4.33 0.00", "C 1.24 3.63 0.00", "C 3.74 -2.02 0.00", "C 3.64 2.16 0.00", "C -4.91 0.12 0.00", "C -3.69 -0.61 0.00", "C -2.44 -4.03 0.00", "C -3.74 -2.02 0.00", "C -2.46 -2.60 0.00", "C -2.38 -0.10 0.00", "C -3.65 2.17 0.00", "C -2.40 1.37 0.00", "C 0.00 -3.87 0.00", "C -1.38 -1.64 0.00", "C 0.00 -2.23 0.00"], "landing_from_above": ["Cu -0.64 -0.26 -0.01", "C -1.26 2.32 -0.02", "C -0.09 1.56 -0.01", "C -1.25 3.72 -0.02", "C 1.37 -1.84 0.01", "C 2.49 -2.66 0.01", "C 2.42 -0.04 0.01", "C 3.68 -0.62 0.01", "C 1.14 2.20 0.00", "C 2.36 1.40 0.00", "C -0.01 4.39 -0.01", "C 1.20 3.64 -0.01", "C 3.75 -2.02 0.01", "C 3.61 2.17 0.01", "C -4.90 0.16 0.00", "C -3.65 -0.54 -0.01", "C -2.43 -4.10 0.01", "C -3.66 -1.97 0.00", "C -2.42 -2.68 0.00", "C -2.47 0.21 -0.01", "C -3.72 2.30 -0.01", "C -2.49 1.61 -0.02", "C 0.04 -4.05 0.01", "C -1.20 -1.99 0.00", "C 0.07 -2.57 0.01"]}, "run_times": ["relaxation with r²SCAN+rVV10 in our DFT code (2 atoms): 4 s on 8 vCPUs (AMD EPYC).", "starting structures, relaxed by the learned potential PET-MAD-S 1.6 (69 atoms): 50 s on 4 vCPUs (AMD EPYC).", "r²SCAN+rVV10 relaxations in our DFT code, with searches for lower electronic states, 22 runs (69 to 70 atoms): 84 to 297 s each on 16 vCPUs (AMD EPYC).", "a search for resting places and paths, by the learned potential PET-MAD-S 1.6 (70 atoms): 86 s on 8 vCPUs (Intel Xeon).", "single points in our DFT code, with searches for lower electronic states, by r²SCAN+rVV10, rev-vdW-DF2, RPBE, 3 runs (1 to 70 atoms): 31 to 448 s each on 16 vCPUs (AMD EPYC).", "HSE06+rVV10 single point in our DFT code, started from r²SCAN+rVV10's, with searches for lower electronic states, 3 runs (1 to 70 atoms): 22 to 48 s each on one H200.", "r²SCAN+rVV10 relaxation of the solid metal in our DFT code (1 atoms): 8 s on 8 vCPUs (AMD EPYC)."]}